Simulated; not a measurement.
{"series": "Core levels of the products of the adsorption of the compounds MF3 on bare Pd(111)", "what_changes": "the central atom M", "about": "These values are gathered from the members' own records, and the series may have further members that aren't given here. A pair of members is compared in the methods that have both. The methods disagree on it if two put it in opposite orders, each by more than any stated margin, and it's otherwise too close to tell if one is within that margin. Signs are counted likewise. A percentage is null where the mean size is within the margin. Agreement between methods doesn't show that they're right.", "quantities": [{"quantity": "F 1s binding energy from the Fermi level, in eV", "methods_and_checks": ["Plane-wave PAW DFT in VASP 6.6.1, as the difference of total energies with and without a core hole, corrected on a surface for the hole's periodic images. Each functional takes the same structure, which r²SCAN+rVV10 in our DFT code relaxed, mostly from a learned potential's proposal. Each element's binding energies are tied to one measured line, so the functionals' agreement on their size shows little, and it's their changes between members that test them. The runs have a frozen core, and on our test molecules r²SCAN's 2p shifts of Al, Si, P and S were on average 6 to 7% larger than all-electron PySCF's, by up to 0.6 eV, and some metals' were off by as large a share or more. A small shift whose initial- and final-state parts nearly cancel can be off by a larger one. A member with unlike atoms of an element gives the sort that its note names. Unless the quantity names an element, that atom can be of another element from one member to the next, as the one that binds comes first. Outside metals each face has its own zero, its vacuum level, so a change of binding energy between faces includes that of their potentials, and spectra wouldn't show it as it stands. Members can differ in their site and coverage, and their own records have the known errors."], "members": [{"member": "NF3", "note": "1s of F, bonded to 3 Pd of the surface; its sort is unchecked against measurements", "r²SCAN": 682.01, "RPBE": 682.06, "PBEsol": 682.16}, {"member": "ClF3", "note": "1s of F, bonded to 3 Pd of the surface; its sort is unchecked against measurements", "r²SCAN": 681.87, "RPBE": 681.94, "PBEsol": 682.05}], "agreement": {"margin": 0.1, "all methods": {"on_each_member's_sign": {"agree": 2, "disagree": 0}, "on_each_pair's_order": {"agree": 1, "disagree": 0}}, "RPBE against r²SCAN": {"on_each_member's_sign": {"agree": 2, "disagree": 0}, "on_each_pair's_order": {"agree": 1, "disagree": 0}, "mean_difference": 0.06, "mean_absolute_difference_as_percent_of_the_mean_size": 0.0, "mean_absolute_difference_in_changes_between_members_as_percent_of_their_mean_size": 14.3}, "PBEsol against r²SCAN": {"on_each_member's_sign": {"agree": 2, "disagree": 0}, "on_each_pair's_order": {"agree": 1, "disagree": 0}, "mean_difference": 0.165, "mean_absolute_difference_as_percent_of_the_mean_size": 0.0, "mean_absolute_difference_in_changes_between_members_as_percent_of_their_mean_size": 21.4}}}, {"quantity": "shift of the named atom's line from the free molecule's, in eV", "methods_and_checks": ["Plane-wave PAW DFT in VASP 6.6.1, as the difference of total energies with and without a core hole, corrected on a surface for the hole's periodic images. Each functional takes the same structure, which r²SCAN+rVV10 in our DFT code relaxed, mostly from a learned potential's proposal. Each element's binding energies are tied to one measured line, so the functionals' agreement on their size shows little, and it's their changes between members that test them. The runs have a frozen core, and on our test molecules r²SCAN's 2p shifts of Al, Si, P and S were on average 6 to 7% larger than all-electron PySCF's, by up to 0.6 eV, and some metals' were off by as large a share or more. A small shift whose initial- and final-state parts nearly cancel can be off by a larger one. A member with unlike atoms of an element gives the sort that its note names. Unless the quantity names an element, that atom can be of another element from one member to the next, as the one that binds comes first. Outside metals each face has its own zero, its vacuum level, so a change of binding energy between faces includes that of their potentials, and spectra wouldn't show it as it stands. Members can differ in their site and coverage, and their own records have the known errors."], "members": [{"member": "NF3", "note": "1s of F, bonded to 3 Pd of the surface; counted from free NF3's F bonded to N; its sort is unchecked against measurements", "r²SCAN": -7.51, "RPBE": -7.46, "PBEsol": -7.22}, {"member": "ClF3", "note": "2p3/2 of Cl, bonded to 3 Pd of the surface; counted from free ClF3's Cl bonded to 3 F; its sort is unchecked against measurements", "r²SCAN": -9.52, "RPBE": -9.31, "PBEsol": -9.03}], "agreement": {"margin": 0.1, "all methods": {"on_each_member's_sign": {"agree": 2, "disagree": 0}, "on_each_pair's_order": {"agree": 1, "disagree": 0}}, "RPBE against r²SCAN": {"on_each_member's_sign": {"agree": 2, "disagree": 0}, "on_each_pair's_order": {"agree": 1, "disagree": 0}, "mean_difference": 0.13, "mean_absolute_difference_as_percent_of_the_mean_size": 1.5, "mean_absolute_difference_in_changes_between_members_as_percent_of_their_mean_size": 8.0}, "PBEsol against r²SCAN": {"on_each_member's_sign": {"agree": 2, "disagree": 0}, "on_each_pair's_order": {"agree": 1, "disagree": 0}, "mean_difference": 0.39, "mean_absolute_difference_as_percent_of_the_mean_size": 4.6, "mean_absolute_difference_in_changes_between_members_as_percent_of_their_mean_size": 10.0}}}, {"quantity": "shift from the substrate's own line, of a surface atom that the species has changed, in eV", "methods_and_checks": ["Plane-wave PAW DFT in VASP 6.6.1, as the difference of total energies with and without a core hole, corrected on a surface for the hole's periodic images. Each functional takes the same structure, which r²SCAN+rVV10 in our DFT code relaxed, mostly from a learned potential's proposal. Each element's binding energies are tied to one measured line, so the functionals' agreement on their size shows little, and it's their changes between members that test them. The runs have a frozen core, and on our test molecules r²SCAN's 2p shifts of Al, Si, P and S were on average 6 to 7% larger than all-electron PySCF's, by up to 0.6 eV, and some metals' were off by as large a share or more. A small shift whose initial- and final-state parts nearly cancel can be off by a larger one. A member with unlike atoms of an element gives the sort that its note names. Unless the quantity names an element, that atom can be of another element from one member to the next, as the one that binds comes first. Outside metals each face has its own zero, its vacuum level, so a change of binding energy between faces includes that of their potentials, and spectra wouldn't show it as it stands. Members can differ in their site and coverage, and their own records have the known errors."], "members": [{"member": "NF3", "note": "3d5/2 of surface Pd bonded to 9 Pd, and to N of the species; its sort is unchecked against measurements", "r²SCAN": 1.11, "RPBE": 1.01, "PBEsol": 0.99}, {"member": "ClF3", "note": "3d5/2 of surface Pd bonded to 9 Pd, and to F of the species; its sort is unchecked against measurements", "r²SCAN": -0.26, "RPBE": -0.27, "PBEsol": -0.27}], "agreement": {"margin": 0.1, "all methods": {"on_each_member's_sign": {"agree": 2, "disagree": 0}, "on_each_pair's_order": {"agree": 1, "disagree": 0}}, "RPBE against r²SCAN": {"on_each_member's_sign": {"agree": 2, "disagree": 0}, "on_each_pair's_order": {"agree": 1, "disagree": 0}, "mean_difference": -0.055, "mean_absolute_difference_as_percent_of_the_mean_size": 8.0, "mean_absolute_difference_in_changes_between_members_as_percent_of_their_mean_size": 6.6}, "PBEsol against r²SCAN": {"on_each_member's_sign": {"agree": 2, "disagree": 0}, "on_each_pair's_order": {"agree": 1, "disagree": 0}, "mean_difference": -0.065, "mean_absolute_difference_as_percent_of_the_mean_size": 9.5, "mean_absolute_difference_in_changes_between_members_as_percent_of_their_mean_size": 8.0}}}]}